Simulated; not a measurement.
{"formula": "C33H33Fe3MoO3P3", "space_group": "R3", "property": "effective masses", "method": {"name": "r²SCAN+rVV10 without spin–orbit coupling or phonons, as the bare bands' conductivity masses, averaged over each edge's carriers at 300 K", "program": "The DFT code and BoltzTraP2 26.3.1"}, "notes": ["A carrier's mass is the harmonic mean over directions.", "The distance to the next band is the least at one k-point, among the states within 0.1 eV of the edge.", "A density-of-states mass gives the effective density of states at 300 K, and can lie under the conductivity mass where a band isn't parabolic.", "Values are capped at 50 mₑ. A heavier mass is only rough, and the interpolation's noise can make it far too light.", "Coordinates of k are in the reciprocal axes of the conventional cell.", "The remaining notes are on the crystal's structure and ground state.", "In a crystal of molecules, the gap in r²SCAN+rVV10 was typically 35 to 45% narrower than by G₀W₀ in our tests."], "caution": "Some of these results are doubtful; see the notes after them.", "structure": {"cell": {"a": 19.377, "c": 6.851}, "sites": [["Mo", "3a", 0, 0, 0.0054], ["Fe", "9b", 0.0441, 0.5227, 0.6486], ["H", "9b", 0.0055, 0.9183, 0.5763], ["H", "9b", 0.0089, 0.7208, 0.1342], ["H", "9b", 0.0433, 0.8671, 0.2549], ["H", "9b", 0.0451, 0.2461, 0.3097], ["H", "9b", 0.0531, 0.6197, 0.334], ["H", "9b", 0.0554, 0.3485, 0.8038], ["H", "9b", 0.1358, 0.402, 0.2144], ["H", "9b", 0.1432, 0.4651, 0.5303], ["H", "9b", 0.148, 0.7203, 0.1048], ["H", "9b", 0.174, 0.1288, 0.7836], ["H", "9b", 0.2074, 0.4045, 0.6903], ["C", "9b", 0.0201, 0.4371, 0.4458], ["C", "9b", 0.0353, 0.5992, 0.8371], ["C", "9b", 0.0482, 0.2295, 0.811], ["C", "9b", 0.0574, 0.4972, 0.9298], ["C", "9b", 0.0556, 0.5672, 0.3755], ["C", "9b", 0.0855, 0.8467, 0.2356], ["C", "9b", 0.0915, 0.0244, 0.1749], ["C", "9b", 0.1004, 0.8934, 0.7663], ["C", "9b", 0.1407, 0.7688, 0.1569], ["C", "9b", 0.1545, 0.3581, 0.2146], ["C", "9b", 0.1639, 0.3429, 0.7173], ["P", "9b", 0.0153, 0.9071, 0.7775], ["O", "9b", 0.1446, 0.0419, 0.2813]], "relaxed_in": "r²SCAN+rVV10", "starting_structure": "a measured one from the Crystallography Open Database"}, "values": {"electron_mass_mₑ": 3.8, "electron_masses_by_direction_mₑ": {"in the ab plane": 12, "along c": 1.6}, "electron_density_of_states_mass_mₑ": 5.0, "effective_density_of_conduction_states_at_300_K_per_cm3": 2.8e+20, "conduction_bottom_at": "near k = (0, 0, 0.48)", "distance_to_the_next_conduction_band_eV": 0.0, "hole_mass_mₑ": "over 50", "hole_masses_by_direction_mₑ": {"in the ab plane": "over 50", "along c": "over 50"}, "hole_density_of_states_mass_mₑ": 40, "effective_density_of_valence_states_at_300_K_per_cm3": 6.4e+21, "valence_top_at": "near k = (0.12, 0.01, 0.09)", "distance_to_the_next_valence_band_eV": 0.0}, "ground_state": {"method": "r²SCAN+rVV10", "program": "dft", "energy_above_hull_meV_per_atom": 258, "magnetic_order": "none"}, "notes_on_the_results": {"notes": ["Holes, whose edge lies at a point near k = (0.12, 0.01, 0.09): 440 mₑ in the ab plane and 93 along c, with a harmonic mean of 200. Their density-of-states mass, with all bands and valleys, is 40.3 mₑ. At the edge's own wavevector, the next band lies 0.01 eV lower. Among the states within 0.1 eV of the edge, that vertical distance falls to zero.", "HSE06 puts the conduction bottom near k = (1, 0, 0.14), so the electrons' masses may differ from these.", "HSE06 puts the valence top near k = (1, 0, 0.14), so the holes' masses may differ from these."], "on_the_method": {"known_error": "We have no test on crystals of molecules or on bands as narrow as its electrons' and holes', whose masses depend strongly on the functional, and whose real carriers often hop as small polarons."}}, "run_times": {"this_property": ["r²SCAN+rVV10 single point with band energies, 6 runs (76 atoms, 16 k-points): from 10 s (bands at 1 k-point) to 3.6 min (bands at 320 k-points) on 16 vCPUs, summing to 8.7 min.", "BoltzTraP2, band interpolation and Boltzmann transport (76 atoms, 20 bands, 151 irreducible k-points): 7 s on 4 vCPUs (AMD EPYC).", "Together these used 2.3 vCPU-hours."]}}